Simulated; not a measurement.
{"series": "A free film of anatase (I4₁/amd) TiO2 with (101) faces, 4 layers of cations thick, in a 2×1 cell, at its crystal's own lattice, with n × (NH3 taken up) on each face of the cell", "what_changes": "the number n", "about": "These values are gathered from the members' own records, and the series may have further members that aren't given here. A pair of members is compared in the methods that have both. The methods disagree on it if two put it in opposite orders, each by more than any stated margin, and it's otherwise too close to tell if one is within that margin. Signs are counted likewise. A percentage is null where the mean size is within the margin. Agreement between methods doesn't show that they're right.", "quantities": [{"quantity": "the mean surface energy of its two faces, against free NH3 at 0 K, in J/m²", "methods_and_checks": ["Single points, in VASP unless another code is named, on r²SCAN+rVV10 structures that the learned potential PET-MAD searched, at 0 K with static nuclei. One-shot HSE06 is HSE06's energy and levels on r²SCAN+rVV10's orbitals, without self-consistency. r²SCAN+rVV10's adsorption energies of water, with no vibrations, against 10 heats measured on oxides' powders: 39% off on average (our mark is 25%), and 10 are too large in size; the changes between them are 59% off (mark 50%), and 26 of 33 go the right way. This missed our marks. r²SCAN+rVV10's adsorption energies of water and ammonia, with no vibrations, against 6 from thermal desorption off single faces of TiO2 and MgO: 24% off on average (our mark is 25%), and 5 are too large in size; the changes between them are 40% off (mark 50%), and 6 of 6 go the right way. This met our marks. r²SCAN+rVV10's surface energies with water, against 7 measured on powders: 62% off on average (our mark is 25%), and 0 are too large in size; the changes between them are 92% off (mark 50%), and 13 of 17 go the right way. This missed our marks. A search with twice the effort, from another seed, found a lower form, by over 0.02 J/m², in 3 of 34 films with an ending or moved ions that keep their phase. The largest gain was 0.09 J/m², or 8% of their mean surface energy. The records give the forms so found, but a film with no such start may have missed as much."], "members": [{"member": "n = 1", "r²SCAN+rVV10": 0.347, "r²SCAN": 0.231, "PBEsol": 0.167, "LDA": 0.239, "one-shot HSE06": 0.199}, {"member": "n = 2", "r²SCAN+rVV10": -0.037, "r²SCAN": -0.082, "PBEsol": -0.129, "LDA": -0.198, "one-shot HSE06": -0.038}], "agreement": {"margin": 0.02, "all methods": {"on_each_member's_sign": {"agree": 2, "disagree": 0}, "on_each_pair's_order": {"agree": 1, "disagree": 0}}, "r²SCAN against r²SCAN+rVV10": {"on_each_member's_sign": {"agree": 2, "disagree": 0}, "on_each_pair's_order": {"agree": 1, "disagree": 0}, "mean_difference": -0.0805, "mean_absolute_difference_as_percent_of_the_mean_size": 41.9, "mean_absolute_difference_in_changes_between_members_as_percent_of_their_mean_size": 18.5}, "PBEsol against r²SCAN+rVV10": {"on_each_member's_sign": {"agree": 2, "disagree": 0}, "on_each_pair's_order": {"agree": 1, "disagree": 0}, "mean_difference": -0.136, "mean_absolute_difference_as_percent_of_the_mean_size": 70.8, "mean_absolute_difference_in_changes_between_members_as_percent_of_their_mean_size": 22.9}, "LDA against r²SCAN+rVV10": {"on_each_member's_sign": {"agree": 2, "disagree": 0}, "on_each_pair's_order": {"agree": 1, "disagree": 0}, "mean_difference": -0.135, "mean_absolute_difference_as_percent_of_the_mean_size": 70.1, "mean_absolute_difference_in_changes_between_members_as_percent_of_their_mean_size": 13.8}, "one-shot HSE06 against r²SCAN+rVV10": {"on_each_member's_sign": {"agree": 2, "disagree": 0}, "on_each_pair's_order": {"agree": 1, "disagree": 0}, "mean_difference": -0.0745, "mean_absolute_difference_as_percent_of_the_mean_size": 38.8, "mean_absolute_difference_in_changes_between_members_as_percent_of_their_mean_size": 38.3}}}, {"quantity": "the film's energy over the compound's usual crystal, against free NH3 at 0 K, in meV per cation", "methods_and_checks": ["Single points, in VASP unless another code is named, on r²SCAN+rVV10 structures that the learned potential PET-MAD searched, at 0 K with static nuclei. One-shot HSE06 is HSE06's energy and levels on r²SCAN+rVV10's orbitals, without self-consistency. r²SCAN+rVV10's adsorption energies of water, with no vibrations, against 10 heats measured on oxides' powders: 39% off on average (our mark is 25%), and 10 are too large in size; the changes between them are 59% off (mark 50%), and 26 of 33 go the right way. This missed our marks. r²SCAN+rVV10's adsorption energies of water and ammonia, with no vibrations, against 6 from thermal desorption off single faces of TiO2 and MgO: 24% off on average (our mark is 25%), and 5 are too large in size; the changes between them are 40% off (mark 50%), and 6 of 6 go the right way. This met our marks. r²SCAN+rVV10's surface energies with water, against 7 measured on powders: 62% off on average (our mark is 25%), and 0 are too large in size; the changes between them are 92% off (mark 50%), and 13 of 17 go the right way. This missed our marks. A search with twice the effort, from another seed, found a lower form, by over 0.02 J/m², in 3 of 34 films with an ending or moved ions that keep their phase. The largest gain was 0.09 J/m², or 8% of their mean surface energy. The records give the forms so found, but a film with no such start may have missed as much."], "members": [{"member": "n = 1", "r²SCAN+rVV10": 100.4, "r²SCAN": 27.2, "PBEsol": -13.0, "LDA": 36.3, "one-shot HSE06": -30.4}, {"member": "n = 2", "r²SCAN+rVV10": -15.6, "r²SCAN": -67.1, "PBEsol": -102.4, "LDA": -95.6, "one-shot HSE06": -102.1}], "agreement": {"margin": 3.0, "all methods": {"on_each_member's_sign": {"agree": 1, "disagree": 1}, "on_each_pair's_order": {"agree": 1, "disagree": 0}}, "r²SCAN against r²SCAN+rVV10": {"on_each_member's_sign": {"agree": 2, "disagree": 0}, "on_each_pair's_order": {"agree": 1, "disagree": 0}, "mean_difference": -62.3, "mean_absolute_difference_as_percent_of_the_mean_size": 107.5, "mean_absolute_difference_in_changes_between_members_as_percent_of_their_mean_size": 18.7}, "PBEsol against r²SCAN+rVV10": {"on_each_member's_sign": {"agree": 1, "disagree": 1}, "on_each_pair's_order": {"agree": 1, "disagree": 0}, "mean_difference": -100.0, "mean_absolute_difference_as_percent_of_the_mean_size": 172.6, "mean_absolute_difference_in_changes_between_members_as_percent_of_their_mean_size": 22.9}, "LDA against r²SCAN+rVV10": {"on_each_member's_sign": {"agree": 2, "disagree": 0}, "on_each_pair's_order": {"agree": 1, "disagree": 0}, "mean_difference": -72.1, "mean_absolute_difference_as_percent_of_the_mean_size": 124.2, "mean_absolute_difference_in_changes_between_members_as_percent_of_their_mean_size": 13.7}, "one-shot HSE06 against r²SCAN+rVV10": {"on_each_member's_sign": {"agree": 1, "disagree": 1}, "on_each_pair's_order": {"agree": 1, "disagree": 0}, "mean_difference": -109.0, "mean_absolute_difference_as_percent_of_the_mean_size": 187.3, "mean_absolute_difference_in_changes_between_members_as_percent_of_their_mean_size": 38.2}}}, {"quantity": "the film's gap, in eV", "methods_and_checks": ["Single points, in VASP unless another code is named, on r²SCAN+rVV10 structures that the learned potential PET-MAD searched, at 0 K with static nuclei. One-shot HSE06 is HSE06's energy and levels on r²SCAN+rVV10's orbitals, without self-consistency. The crystals' ionisation energies in HSE06, one-shot or self-consistent, against 9 from photoemission on oxides and GaN: 7% off on average (our mark is 10%), and 3 are too large in size; the changes between them are 71% off (mark 50%), and 24 of 27 go the right way. This missed our marks. A search with twice the effort, from another seed, found a lower form, by over 0.02 J/m², in 3 of 34 films with an ending or moved ions that keep their phase. The largest gain was 0.09 J/m², or 8% of their mean surface energy. The records give the forms so found, but a film with no such start may have missed as much. With hydrogen on the faces, the levels depend on which of several nearly tied arrangements is lowest. In 33 of our first 94 watered films with several forms, those within 0.1 eV of each other differed by over 0.5 eV in the vacuum's step, and by up to 1.9 eV, or 30% of an ionisation energy. One-shot gaps are wider than self-consistent ones by 10% in TiO2, 32% in CeO2, and within 5% of them in our other compounds that had both."], "members": [{"member": "n = 1", "r²SCAN+rVV10": 2.7, "one-shot HSE06": 4.22}, {"member": "n = 2", "r²SCAN+rVV10": 2.65, "one-shot HSE06": 4.17}], "agreement": {"margin": 0.05, "one-shot HSE06 against r²SCAN+rVV10": {"on_each_member's_sign": {"agree": 2, "disagree": 0}, "on_each_pair's_order": {"agree": 0, "disagree": 0, "too_close_to_tell": 1}, "mean_difference": 1.52, "mean_absolute_difference_as_percent_of_the_mean_size": 56.8, "mean_absolute_difference_in_changes_between_members_as_percent_of_their_mean_size": 0.0}}}, {"quantity": "the crystal's ionisation energy through the film's faces, as their mean, in eV", "methods_and_checks": ["Single points, in VASP unless another code is named, on r²SCAN+rVV10 structures that the learned potential PET-MAD searched, at 0 K with static nuclei. One-shot HSE06 is HSE06's energy and levels on r²SCAN+rVV10's orbitals, without self-consistency. The crystals' ionisation energies in HSE06, one-shot or self-consistent, against 9 from photoemission on oxides and GaN: 7% off on average (our mark is 10%), and 3 are too large in size; the changes between them are 71% off (mark 50%), and 24 of 27 go the right way. This missed our marks. A search with twice the effort, from another seed, found a lower form, by over 0.02 J/m², in 3 of 34 films with an ending or moved ions that keep their phase. The largest gain was 0.09 J/m², or 8% of their mean surface energy. The records give the forms so found, but a film with no such start may have missed as much. With hydrogen on the faces, the levels depend on which of several nearly tied arrangements is lowest. In 33 of our first 94 watered films with several forms, those within 0.1 eV of each other differed by over 0.5 eV in the vacuum's step, and by up to 1.9 eV, or 30% of an ionisation energy. One-shot gaps are wider than self-consistent ones by 10% in TiO2, 32% in CeO2, and within 5% of them in our other compounds that had both."], "members": [{"member": "n = 1", "r²SCAN+rVV10": 5.77, "one-shot HSE06": 6.47}, {"member": "n = 2", "r²SCAN+rVV10": 4.73, "one-shot HSE06": 5.43}], "agreement": {"margin": 0.05, "one-shot HSE06 against r²SCAN+rVV10": {"on_each_member's_sign": {"agree": 2, "disagree": 0}, "on_each_pair's_order": {"agree": 1, "disagree": 0}, "mean_difference": 0.7, "mean_absolute_difference_as_percent_of_the_mean_size": 13.3, "mean_absolute_difference_in_changes_between_members_as_percent_of_their_mean_size": 0.0}}}, {"quantity": "the energy of the change from the bare film, against free NH3 at 0 K, in eV for each (NH3 taken up)", "methods_and_checks": ["Single points, in VASP unless another code is named, on r²SCAN+rVV10 structures that the learned potential PET-MAD searched, at 0 K with static nuclei. One-shot HSE06 is HSE06's energy and levels on r²SCAN+rVV10's orbitals, without self-consistency. r²SCAN+rVV10's adsorption energies of water, with no vibrations, against 10 heats measured on oxides' powders: 39% off on average (our mark is 25%), and 10 are too large in size; the changes between them are 59% off (mark 50%), and 26 of 33 go the right way. This missed our marks. r²SCAN+rVV10's adsorption energies of water and ammonia, with no vibrations, against 6 from thermal desorption off single faces of TiO2 and MgO: 24% off on average (our mark is 25%), and 5 are too large in size; the changes between them are 40% off (mark 50%), and 6 of 6 go the right way. This met our marks. r²SCAN+rVV10's surface energies with water, against 7 measured on powders: 62% off on average (our mark is 25%), and 0 are too large in size; the changes between them are 92% off (mark 50%), and 13 of 17 go the right way. This missed our marks. A search with twice the effort, from another seed, found a lower form, by over 0.02 J/m², in 3 of 34 films with an ending or moved ions that keep their phase. The largest gain was 0.09 J/m², or 8% of their mean surface energy. The records give the forms so found, but a film with no such start may have missed as much."], "members": [{"member": "n = 1", "r²SCAN+rVV10": -1.2, "r²SCAN": -1.053, "PBEsol": -1.008, "LDA": -1.311, "one-shot HSE06": -0.909}, {"member": "n = 2", "r²SCAN+rVV10": -1.064, "r²SCAN": -0.903, "PBEsol": -0.861, "LDA": -1.183, "one-shot HSE06": -0.741}], "agreement": {"margin": 0.03, "all methods": {"on_each_member's_sign": {"agree": 2, "disagree": 0}, "on_each_pair's_order": {"agree": 1, "disagree": 0}}, "r²SCAN against r²SCAN+rVV10": {"on_each_member's_sign": {"agree": 2, "disagree": 0}, "on_each_pair's_order": {"agree": 1, "disagree": 0}, "mean_difference": 0.154, "mean_absolute_difference_as_percent_of_the_mean_size": 13.6, "mean_absolute_difference_in_changes_between_members_as_percent_of_their_mean_size": 10.3}, "PBEsol against r²SCAN+rVV10": {"on_each_member's_sign": {"agree": 2, "disagree": 0}, "on_each_pair's_order": {"agree": 1, "disagree": 0}, "mean_difference": 0.198, "mean_absolute_difference_as_percent_of_the_mean_size": 17.4, "mean_absolute_difference_in_changes_between_members_as_percent_of_their_mean_size": 8.1}, "LDA against r²SCAN+rVV10": {"on_each_member's_sign": {"agree": 2, "disagree": 0}, "on_each_pair's_order": {"agree": 1, "disagree": 0}, "mean_difference": -0.115, "mean_absolute_difference_as_percent_of_the_mean_size": 10.2, "mean_absolute_difference_in_changes_between_members_as_percent_of_their_mean_size": 5.9}, "one-shot HSE06 against r²SCAN+rVV10": {"on_each_member's_sign": {"agree": 2, "disagree": 0}, "on_each_pair's_order": {"agree": 1, "disagree": 0}, "mean_difference": 0.307, "mean_absolute_difference_as_percent_of_the_mean_size": 27.1, "mean_absolute_difference_in_changes_between_members_as_percent_of_their_mean_size": 23.5}}}, {"quantity": "the mean surface stress, in N/m", "methods_and_checks": ["Single points, in VASP unless another code is named, on r²SCAN+rVV10 structures that the learned potential PET-MAD searched, at 0 K with static nuclei. One-shot HSE06 is HSE06's energy and levels on r²SCAN+rVV10's orbitals, without self-consistency. It hasn't been checked against measurements. A search with twice the effort, from another seed, found a lower form, by over 0.02 J/m², in 3 of 34 films with an ending or moved ions that keep their phase. The largest gain was 0.09 J/m², or 8% of their mean surface energy. The records give the forms so found, but a film with no such start may have missed as much."], "members": [{"member": "n = 1", "r²SCAN+rVV10": 1.67}, {"member": "n = 2", "r²SCAN+rVV10": 1.91}]}]}